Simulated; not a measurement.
{"formula": "BaAgMgF6", "space_group": "C2/m", "property": "refractive index and optical absorption", "method": {"name": "r²SCAN by independent particles, moved to HSE06's gap, without excitons, local fields, phonons or spin–orbit coupling", "program": "dft", "known_error": "We have no test on magnets, and in our tests on 54 other crystals with direct gaps over 1.2 eV, it missed the refractive index measured below the gap by 3% on average."}, "notes": ["The onsets share the error of HSE06's gap. We have no test on such magnets, and in our tests on 44 magnetic insulators of 3d metals HSE06 missed the measured gap by 0.7 eV on average.", "Coordinates of k are in the reciprocal axes of the conventional cell.", "The remaining notes are on the crystal's structure and ground state.", "r²SCAN can choose the wrong magnetic order, or give one to a crystal that really has none."], "caution": "Some of these results are doubtful; see the notes after them.", "values": {"refractive_index_at_long_wavelengths": 1.58, "electronic_permittivity": 2.51, "refractive_index_at_589_nm": 1.63, "refractive_index_at_589_nm_by_polarisation": {"at 47° from c": 1.51, "at 18° from a": 1.66, "along b": 1.7}, "birefringence_at_long_wavelengths": 0.131, "birefringence_at_589_nm": 0.189, "abbe_number": 13, "onset_of_direct_absorption_at_1_per_μm_eV": 3.1, "onset_above_band_gap_eV": 0.07, "onset_of_direct_absorption_at_10_per_μm_eV": 3.1, "direct_absorption_at_589_nm_per_μm": 0, "efficiency_of_an_ideal_solar_cell_0.5_μm_thick_by_direct_absorption_percent": 2.5}, "structure": {"cell": {"a": 11.56, "b": 7.124, "c": 7.409, "beta": 118.92}, "sites": [["Ag", "4e", 0.25, 0.25, 0], ["Ba", "4i", 0.3465, 0, 0.6105], ["Mg", "2a", 0, 0, 0], ["Mg", "2c", 0, 0, 0.5], ["F", "4i", 0.0653, 0, 0.8026], ["F", "4i", 0.3656, 0, 0.1314], ["F", "8j", 0.1333, 0.202, 0.1413], ["F", "8j", 0.1339, 0.1906, 0.5452]], "relaxed_in": "r²SCAN", "starting_structure": "a calculated one from the Alexandria database"}, "ground_state": {"method": "r²SCAN", "program": "dft", "energy_above_hull_meV_per_atom": 45, "magnetic_order": "antiferromagnetic"}, "notes_on_the_results": {"notes": ["Every transition is moved up by 1.76 eV, which makes the least direct gap 3.10 eV, as in HSE06. The band gap in HSE06 is 3.02 eV, and without phonons nothing is absorbed between the two.", "The transition across r²SCAN's least direct gap, at a point near k = (0.58, 0.24, 0.27), is weak: its Kane energy 2|p|²/m is 0.02 eV, as a mean over polarisations. No transition at that point up to 3.0 eV higher has a mean Kane energy of 1 eV. But absorption is strong just above that gap, so the transition across the least direct gap doesn't describe the edge.", "Some polarisation reaches 1 per μm at 3.10 eV, and at 4.07 eV all of them do, a spread of 0.97 eV. The first polarisation lies along b and the last at 58° from a, 90° apart. In between, the strongest absorption falls back to 0.00 per μm, at 3.82 eV.", "Up to 10 eV, the mean ε₂, smoothed by 0.1 eV, has peaks of 0.98 at 4.7 eV, 1.3 at 6.1 eV and 0.75 at 6.7 eV.", "Sunlight (AM1.5G) offers 1.7 mA/cm² above the band gap of 3.02 eV, of which a film 500 nm thick on a mirror, with no reflection at its front, absorbs 1.0 by direct transitions. With only the radiative loss of a perfect absorber with that gap, a film's efficiency would be 2.5%. That is as uncertain as the absorption near the edge.", "The shift exceeds the gap that it corrects, so the strength of the absorption near the edge is uncertain. Where that absorption is strong, the index is uncertain too, even at long wavelengths. In a magnet one shift for all transitions is crude, and those within an ion's own shell, which colour many such crystals, are missing.", "The remaining notes are on the crystal's structure and ground state.", "The crystal's relaxation began in space group Imma with 18 atoms in the primitive cell, and didn't keep that symmetry.", "Without a U, the gap in r²SCAN of a compound with moments on an open d shell can be several times too narrow."]}, "run_times": {"this_property": ["HSE06 single point with band energies (18 atoms, 3×3×3 k-mesh, bands at 8 k-points, spin-polarised): 44 s on 16 vCPUs (AMD EPYC).", "r²SCAN single point with independent-particle optics (18 atoms, 144 k-points, 36-point k-mesh for the optics, 148 bands, k·p interpolation between the k-points, spin-polarised): 50 s on 16 vCPUs (AMD EPYC).", "r²SCAN single point with independent-particle optics (18 atoms, 144 k-points, 1 k-point for the optics, 34 empty bands, spin-polarised): 51 s on 16 vCPUs (AMD EPYC).", "Together these used 39 vCPU-minutes."]}}